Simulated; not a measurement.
{"formula": "YHfB4", "space_group": "P6/mmm", "property": "orbital make-up of the electronic states", "method": {"name": "r²SCAN, with Löwdin's projections of the states", "program": "our DFT code", "known_error": "In our tests on 61 crystals, our DFT code and VASP agreed within 0.05 eV on a centre and 1 point on a share nine times in ten, but another choice of orbitals often changes a share by 10 to 60% of itself, and typically moves a centre by 0.1 eV, or by 0.3 for an early metal's d and 0.7 for a metal's p."}, "notes": ["Our DFT code projects the states on free atoms' orbitals, made orthogonal by Löwdin's method, and our own script averages over energy, so counts and shares are approximate.", "A shell's centre is the mean energy of the middle 80% of its filled states, over all its element's atoms, and its marks are the means around their 10% and 90% points. Its count includes its share of the bonds, so a formally empty shell has one too.", "Energies are from the Fermi level, and states are counted down to −17 eV. A shell may have gaps between its marks, so its centre is a mean and needn't be a level. Weight in a distant band can pull a mark far out, and the centre too.", "Densities of states are of both spins, and are converged to about 5%, except beside narrow peaks and in dips. Those at the Fermi level are averaged over about 0.1 eV, so beside a steep edge they take in its tail.", "The rest of the states lies in shells that aren't named, such as most elements' outer s, or in no orbital, as between the atoms. Most metals' empty p shells aren't projected on, so their neighbours' counts and shares take in part of that weight.", "The d shell of Y is wide enough to take in part of the neighbours' states, so its weight in the filled states and at the Fermi level can be too high.", "These states are calculated without spin–orbit coupling, which would split Hf 5d."], "structure": {"cell": {"a": 3.2, "c": 7.385}, "sites": [["Y", "1a", 0, 0, 0], ["Hf", "1b", 0, 0, 0.5], ["B", "4h", "1/3", "2/3", 0.2684]], "relaxed_in": "r²SCAN", "starting_structure": "a calculated one from the Open Quantum Materials Database"}, "values": {"filled_shells": {"Y 4d": {"electrons_per_atom": 2.1, "centre_eV": -2.64, "lower_mark_eV": -8.7, "upper_mark_eV": -0.4}, "Hf 5d": {"electrons_per_atom": 2.9, "centre_eV": -3.56, "lower_mark_eV": -9.0, "upper_mark_eV": -0.7}, "B 2p": {"electrons_per_atom": 2.5, "centre_eV": -3.8, "lower_mark_eV": -8.3, "upper_mark_eV": -1.4}}, "states_at_the_fermi_level_per_eV_per_atom": 0.21, "mean_states_per_eV_per_atom_in_ranges_from_the_fermi_level": {"−1.5 to 0 eV": 0.28, "−0.3 to 0 eV": 0.23, "0 to 0.3 eV": 0.19, "0 to 1.5 eV": 0.11}, "shares_at_the_fermi_level_percent": {"Y 4d": 41, "Hf 5d": 29, "B 2p": 25, "the rest": 5}, "states_at_the_fermi_level_per_eV_per_atom_of_its_element": {"Y 4d": 0.52, "Hf 5d": 0.37, "B 2p": 0.078}}, "ground_state": {"method": "r²SCAN", "program": "our DFT code", "energy_above_hull_meV_per_atom": 0, "magnetic_order": "none"}, "notes_on_the_results": {"notes": ["Within 1.5 eV of the Fermi level the density of states, per eV and atom and averaged over about 0.1 eV, is highest (0.48) at the lower end of that range. Within 1.5 eV of the Fermi level it is lowest (0.050) at +1.05 eV."]}, "run_times": {"this_property": ["Our DFT code, r²SCAN single point with density of states (6 atoms, 845 k-points, 5,184-point k-mesh for the density of states): 13 s on 4 vCPUs (AMD EPYC)."]}}